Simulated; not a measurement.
{"formula": "C12H12O2", "space_group": "P2_1/c", "property": "spin–orbit splittings at the band edges", "method": {"name": "r²SCAN with spin–orbit coupling", "program": "dft", "known_error": "In our tests on 11 semiconductors with no atom heavier than tellurium, r²SCAN's split-off energies were typically 5% under the measured ones (in Carrier and Wei, arXiv:cond-mat/0403409), while its gaps are usually too narrow, and its spin splittings have had only one test against measurement (Sakano et al., arXiv:1205.3005)."}, "notes": ["The bands, and so the gap, were made self-consistent with spin–orbit coupling, with no atom moved.", "The crystal has an inversion, which with time reversal keeps every level twofold, so no band's spins are split.", "Coordinates of k are in the reciprocal axes of the conventional cell.", "The remaining notes are on the crystal's structure and ground state.", "In a crystal of molecules, the gap in r²SCAN+rVV10 was typically 35 to 45% narrower than by G₀W₀ in our tests."], "structure": {"cell": {"a": 6.858, "b": 10.06, "c": 6.37, "beta": 93.62}, "sites": [["C", "4e", 0.0389, 0.1429, 0.1779], ["C", "4e", 0.0934, 0.5, 0.0558], ["C", "4e", 0.1158, 0.5737, 0.2471], ["C", "4e", 0.222, 0.1402, 0.2906], ["C", "4e", 0.2504, 0.0709, 0.4756], ["C", "4e", 0.3326, 0.6499, 0.5271], ["H", "4e", 0.0223, 0.199, 0.0331], ["H", "4e", 0.2342, 0.6222, 0.6483], ["H", "4e", 0.3142, 0.7555, 0.4896], ["H", "4e", 0.3419, 0.1942, 0.228], ["H", "4e", 0.3916, 0.0696, 0.5615], ["H", "4e", 0.4827, 0.6291, 0.5826], ["O", "4e", 0.2977, 0.5706, 0.3431]], "relaxed_in": "r²SCAN+rVV10", "starting_structure": "a measured one from the Crystallography Open Database"}, "values": {"r²SCAN_gap_without_the_coupling_eV": 2.81, "r²SCAN_gap_with_the_coupling_eV": 2.81, "valence_top_at": "Γ", "conduction_bottom_at": "zone-boundary point k = (0.5, 0, 0)", "valence_spin_splitting_meV": 0, "valence_spin_splitting_coefficient_α_eV_Å": 0, "conduction_spin_splitting_meV": 0, "conduction_spin_splitting_coefficient_α_eV_Å": 0}, "ground_state": {"method": "r²SCAN+rVV10", "program": "dft", "energy_above_hull_meV_per_atom": 187, "magnetic_order": "none"}, "notes_on_the_results": {"notes": ["Without the coupling, neither edge is a threefold level that lies clear of the other bands, so no split-off energy is given.", "The remaining notes are on the crystal's structure and ground state.", "Its volume ends 6% smaller than in the measured structure from which it began. The calculation leaves out thermal and zero-point expansion."]}, "run_times": {"this_property": ["r²SCAN single point, 2 runs (52 atoms): 6 s (24 k-points) and 14 s (90 k-points) on 16 vCPUs (AMD EPYC).", "r²SCAN single point with band energies, 2 runs (52 atoms, 24 k-points): 7 s (bands at 10 k-points) and 17 s (bands at 76 k-points) on 16 vCPUs (AMD EPYC).", "r²SCAN+SOC single point with band energies (52 atoms, 24 k-points, with a search for the band edges over many further k-points): 23 s on 16 vCPUs (AMD EPYC).", "Together these used 18 vCPU-minutes."]}}